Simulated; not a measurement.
{"formula": "Mg3Nb6O11", "space_group": "P-3m1", "property": "Seebeck coefficient against doping and temperature", "of": {"carriers": "electrons"}, "method": {"name": "Boltzmann equation at a constant relaxation time, on HSE06's bands with spin–orbit coupling, as our own script fitted them to its levels and r²SCAN's", "program": "The DFT code and BoltzTraP2 26.3.1", "known_error": "In our tests on 16 doped crystals with gaps under 1 eV in r²SCAN, it missed 66 measured coefficients by 20 μV/K in the median, and nine in ten by under 70."}, "notes": ["BoltzTraP2 interpolated the bands from 111 k-points that symmetry leaves distinct, and misses further points near the edges by about 1 meV.", "Each mass is that of one parabolic band with as many electrons and the same conductivity or Seebeck coefficient. Those are of the electrons alone, and count the undoped crystal's own among them.", "The values without an axis are for grains of all orientations side by side.", "While one sign of carrier conducts, the coefficient depends on how the relaxation time changes with energy, and not on its length. The second set of values has scattering in proportion to the density of states, which in doped crystals missed measurements by more, nearly always falling short, and sometimes had the wrong sign.", "The highest power factor is sought among the dopings of 10¹⁷ to 10²¹ per cm³ that give the coefficient the carriers' own sign, and leave the Fermi level within 0.5 eV of the gap.", "Doping only moves the Fermi level in the static crystal's bands, which is crude at 10²¹ per cm³. Phonon drag and polarons are left out, and whether the crystal can be so doped or so heated isn't calculated."], "caution": "Some of these results are doubtful; see the notes after them.", "values": {"net_doping_per_cm3": [1e+18, 1e+19, 1e+20, 1e+21], "seebeck_coefficient_microvolt_per_K": {"300 K": [-620, -422, -232, -73], "600 K": [-701, -503, -306, -118], "900 K": [-644, -537, -340, -143]}, "seebeck_coefficient_with_scattering_by_density_of_states_microvolt_per_K": {"300 K": [-554, -357, -172, -59], "600 K": [-658, -460, -266, -99], "900 K": [-643, -514, -318, -138]}, "seebeck_coefficient_by_axis_microvolt_per_K": {"a": {"300 K": [-612, -415, -224, -72], "600 K": [-700, -501, -305, -124], "900 K": [-617, -543, -347, -156]}, "c": {"300 K": [-634, -437, -246, -76], "600 K": [-704, -505, -307, -107], "900 K": [-694, -526, -328, -122]}}, "conductivity_over_relaxation_time_1e18_per_ohm_m_s": {"300 K": [0.021, 0.21, 2.0, 16], "600 K": [0.017, 0.17, 1.7, 14], "900 K": [0.017, 0.15, 1.4, 13]}, "conductivity_over_relaxation_time_by_axis_1e18_per_ohm_m_s": {"a": {"300 K": [0.021, 0.21, 2.0, 14], "600 K": [0.016, 0.16, 1.6, 13], "900 K": [0.016, 0.14, 1.4, 12]}, "c": {"300 K": [0.022, 0.22, 2.2, 20], "600 K": [0.019, 0.19, 1.9, 17], "900 K": [0.018, 0.16, 1.6, 14]}}, "undoped_seebeck_coefficient_microvolt_per_K": {"600 K": -282, "900 K": -177}, "undoped_seebeck_coefficient_with_scattering_by_density_of_states_microvolt_per_K": {"600 K": -284, "900 K": -289}, "undoped_seebeck_coefficient_by_axis_microvolt_per_K": {"a": {"600 K": -86, "900 K": -32}, "c": {"600 K": -779, "900 K": -578}}, "undoped_conductivity_over_relaxation_time_1e18_per_ohm_m_s": {"600 K": 8.8e-05, "900 K": 0.0074}, "undoped_conductivity_over_relaxation_time_by_axis_1e18_per_ohm_m_s": {"a": {"600 K": 9.5e-05, "900 K": 0.0082}, "c": {"600 K": 7.5e-05, "900 K": 0.0059}}, "undoped_carriers_of_each_sign_per_cm3": {"600 K": 3200000000000000.0, "900 K": 3.1e+17}, "fermi_level_above_the_conduction_band_bottom_eV": {"300 K": [-0.12, -0.06, 0.0, 0.11], "600 K": [-0.3, -0.19, -0.06, 0.1], "900 K": [-0.5, -0.33, -0.14, 0.07]}, "conductivity_mass_in_electron_masses": {"300 K": [1.3, 1.3, 1.4, 1.7], "600 K": [1.6, 1.6, 1.7, 1.9], "900 K": [1.9, 1.9, 2.0, 2.2]}, "seebeck_mass_in_electron_masses": {"300 K": [2.7, 2.7, 2.7, 2.5], "600 K": [2.5, 2.5, 2.5, 2.2], "900 K": [2.2, 2.2, 2.2, 1.9]}, "highest_power_factor_over_relaxation_time_1e10_W_per_m_K2_s": {"300 K": 13, "600 K": 23, "900 K": 28}, "doping_at_that_power_factor_per_cm3": {"300 K": 3e+20, "600 K": 5e+20, "900 K": 6e+20}, "seebeck_coefficient_at_that_power_factor_microvolt_per_K": {"300 K": -152, "600 K": -176, "900 K": -186}, "gap_of_these_bands_eV": 1.2}, "structure": {"cell": {"a": 6.049, "c": 7.467}, "sites": [["Mg", "1a", 0, 0, 0], ["Mg", "2d", "1/3", "2/3", 0.0764], ["Nb", "6i", 0.1544, 0.8456, 0.653], ["O", "2d", "1/3", "2/3", 0.8124], ["O", "3f", 0.5, 0, 0.5], ["O", "6i", 0.1559, 0.8441, 0.1733]], "relaxed_in": "r²SCAN", "starting_structure": "a measured one from the Crystallography Open Database"}, "ground_state": {"method": "r²SCAN", "program": "dft", "energy_above_hull_meV_per_atom": 0, "magnetic_order": "none"}, "notes_on_the_results": {"notes": ["The bands are r²SCAN's, corrected by a fit to HSE06's own levels at 36 k-points. Near the edges the fit misses a point that is left out of it by about 6 meV, on average.", "The bands have a gap of 1.20 eV, against a gap of 0.47 eV in r²SCAN with spin–orbit coupling.", "Within 0.3 eV of their bottom, the conduction bands have minima at L (3 valleys). Valleys with a barrier of under 15 meV between them count as one.", "The undoped crystal's own electrons and holes change the coefficient by 10 μV/K or more up to 10¹⁸ per cm³ at 900 K, and the second set's often at heavier doping and lower temperature too. Those values hang on the gap, and on giving electrons and holes the same relaxation time.", "The undoped values hang on the gap, and the coefficient above all on the assumption that electrons and holes have the same relaxation time. At 600 K they hold only for a perfect crystal, since a real one's defects can outnumber so few carriers. At 600 K the coefficient can be tens of μV/K off, since the sums count no state over 18 kT from the Fermi level. At 300 K the gap is too wide for the sums to give them.", "The remaining notes are on the crystal's structure and ground state.", "At its size, the gap in r²SCAN is typically 20 to 40% too narrow, by our tests, and can be under half the real one."]}, "run_times": {"this_property": ["r²SCAN+SOC single point with band energies, 6 runs (20 atoms, 100 k-points): from 38 s (bands at 24 k-points) to 3.2 min (bands at 59 k-points) on 16 vCPUs, summing to 10 min.", "Gaussian-process model of a hybrid's correction to the bands, 3 runs: 1 s each on 4 vCPUs (Intel Xeon), summing to 3 s.", "HSE06+SOC single point with band energies, 3 runs (20 atoms, 18 k-points, light settings): from 5.1 min (bands at 9 k-points) to 18 min (bands at 12 k-points) on 16 vCPUs (AMD EPYC), summing to 38 min.", "BoltzTraP2, band interpolation and Boltzmann transport (20 atoms, 6 bands, 111 irreducible k-points): 3 s on 4 vCPUs (Intel Xeon).", "BoltzTraP2, band interpolation and search for valleys (20 atoms, 6 bands, 111 irreducible k-points): 2 s on 4 vCPUs (Intel Xeon).", "Together these used 13 vCPU-hours."]}}